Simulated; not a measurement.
{"formula": "Tl2Cu3RhF12", "space_group": "C2/m", "property": "magnetic ground state among collinear orders", "method": {"name": "r²SCAN", "program": "dft", "known_error": "On oxides and halides that come out as metals without a U in our tests, it told rightly whether a magnet has a net moment or is an antiferromagnet in 25 of 44, and gave moments to 32 of 38 that have no magnetic order. Its competing phases and elements may have used any of our builds. Put on one zero, their energies agreed within 0.13 meV per atom in nine of ten, but about one magnetic run in fifty ended in another state."}, "notes": ["The moments are spins alone, and a site's is that within a sphere whose radius is about 0.4 of its atom's shortest bond. That holds only a third to three quarters of a 4d or 5d ion's spin.", "A label such as Cu2 counts that element's sites, in the structure's order.", "The values with spin–orbit coupling rest on a further run, with no atom moved and the spins started along c. All the others leave it out.", "Without a U, r²SCAN can turn an insulating oxide or halide with moments into a metal.", "The magnetic orders were compared without spin–orbit coupling, which is strong on Rh, and can change which is lowest.", "r²SCAN can give a metal moments that are too large, or that the real one lacks, and can choose the wrong order."], "caution": "Some of these results are doubtful; see the notes after them.", "values": {"magnetic_order": "ferrimagnetic", "kind_of_order_is_decided_in_this_method": false, "net_moment_μB_per_formula_unit": 1.95, "magnetisation_T": 0.083, "site_moments_μB": {"Cu2": 0.85, "Cu1": -0.74, "Rh": 0.39, "F2": 0.12, "F3": 0.05}, "with_spin_orbit": {"sizes_of_spin_moments_μB": {"Cu": {"from": 0.75, "to": 0.85}, "Rh": 0.36}, "net_spin_moment_μB_per_formula_unit": 1.89}, "without_it_on_the_same_k_points": {"sizes_of_spin_moments_μB": {"Cu": {"from": 0.75, "to": 0.85}, "Rh": 0.38}, "net_spin_moment_μB_per_formula_unit": 1.94}, "list_of_orders": [{"order": "spins opposed in 2/3 of the Cu–Cu pairs at 3.50 Å, 1/3 of the Cu–Rh pairs at 3.78 Å and 1/3 of the Cu–Cu pairs at 6.06 Å", "energy_meV_per_magnetic_atom": -8.5}, {"order": "the ground state's order (spins opposed in 2/3 of the Cu–Cu pairs at 3.50 Å, 1/3 of the Cu–Rh pairs at 3.78 Å and 2/3 of the Cu–Cu pairs at 6.06 Å)", "energy_meV_per_magnetic_atom": -7.0}, {"order": "spins opposed in 1/3 of the Cu–Cu pairs at 3.50 Å, 1/6 of the Cu–Rh pairs at 3.78 Å and 2/3 of the Cu–Cu pairs at 6.06 Å", "energy_meV_per_magnetic_atom": -5.2}, {"order": "parallel spins", "energy_meV_per_magnetic_atom": 0}]}, "structure": {"cell": {"a": 12.137, "b": 7.036, "c": 7.65, "beta": 122.85}, "sites": [["Tl", "4i", 0.3657, 0, 0.6757], ["Cu", "2a", 0, 0, 0], ["Cu", "4e", 0.25, 0.25, 0], ["Rh", "2c", 0, 0, 0.5], ["F", "4i", 0.0877, 0, 0.3476], ["F", "4i", 0.3209, 0, 0.0564], ["F", "8j", 0.1217, 0.1965, 0.6711], ["F", "8j", 0.1236, 0.1957, 0.0654]], "relaxed_in": "r²SCAN", "starting_structure": "a calculated one from the Alexandria database"}, "ground_state": {"method": "r²SCAN", "program": "dft", "energy_above_hull_meV_per_atom": 20}, "notes_on_the_results": {"notes": ["By their coarse meshes of k-points, the list's energies can be several meV off.", "The polarisation is averaged over about 0.1 eV, and is negative since it favours the minority spin.", "The crystal's relaxation began in space group R-3m with 18 atoms in the primitive cell, and didn't keep that symmetry.", "The magnetic order is undecided, since the lowest states are too close to rank with confidence. One of them has opposed spins and no net moment, and the values are for another. Spins are opposed in all of the Cu1–Cu2 pairs at 3.51 Å and in none of the Cu2–Cu2 pairs at 3.52 Å.", "This is the lowest state found from ten collinear starts. The list's distances and energies, per Cu or Rh atom, are from rougher runs with fewer k-points, on the structure relaxed from parallel spins. With the two compared states relaxed and with the full k-points, this state lies 15.2 meV per Cu or Rh atom below parallel spins. The order that is lowest in the list ends 1.8 meV per Cu or Rh atom above this one. The list leaves out further states, from +5.7 up.", "The ground state's Fermi level lies about 0.2 eV below a gap of about 0.5 eV, with 1 hole between them for every 18 atoms. It isn't a half-metal: the majority spin has a gap of 1.46 eV, but the bands that touch have opposite spins.", "Spin–orbit coupling takes the ground state's density of states at the Fermi level from 0.19 to 0.15 per eV per atom."]}}